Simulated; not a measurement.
{"formula": "KLaPo2", "space_group": "R-3m", "property": "relaxed structure and formation energy", "method": {"name": "r²SCAN+rVV10", "program": "our DFT code", "known_error": "On compounds with a large volume per atom in our tests, it missed measured formation enthalpies by 0.06 eV per atom and volumes by 1.7% on average."}, "notes": ["A learned potential took the relaxation's first steps, and DFT finished it. No distortion of lower symmetry was looked for, except any that an order of spins or orbitals brings, so the crystal may be unstable against one.", "The values with spin–orbit coupling rest on a further run, with no atom moved. All the others leave it out. In our tests on six compounds, our DFT code and VASP differed by 0.01 eV per atom on average in the coupling's effect on the formation energy.", "The hull is built from a list of measured and predicted phases of these elements, in the same method. Most of those were relaxed by a learned potential and then loosely by DFT, which in a few left the potential's cell as it was.", "Without spin–orbit coupling, which lowers free atoms of Tl, Pb, Bi and Po, the cohesive energy is too high.", "The density takes Po's mass number as 209.", "Our list of phases has no other structure of this formula, so none was compared.", "Nearly all the compounds of Po from which the hull is built are copies of like elements' compounds, so a missing competing phase is likelier than usual.", "Polonium has no stable isotope, so this crystal is radioactive.", "Without spin–orbit coupling, the gap in r²SCAN+rVV10 of a compound of Pb, Bi or Po can be far wider than the real one, as it is in PbTe and Bi₂Te₃.", "With spin–orbit coupling a gap in r²SCAN+rVV10 is usually too narrow, so it needn't be nearer the real one than the gap without."], "values": {"formation_energy_eV_per_atom": -1.483, "energy_above_hull_meV_per_atom": 0, "cohesive_energy_eV_per_atom": 3.99, "band_gap_eV": 1.68, "gap_is_direct": false, "least_direct_gap_eV": 2.26, "density_g_per_cm3": 6.08, "volume_Å3_per_atom": 40.71, "magnetic_order": "none", "formation_energy_with_spin_orbit_eV_per_atom": -1.387, "band_gap_with_spin_orbit_eV": 1.0, "least_direct_gap_with_spin_orbit_eV": 1.68, "dimensions_of_bonding": 3, "is_polar": false, "nearest_neighbours_Å": {"La–Po": 3.31, "K–Po": 3.58}, "neighbours": {"K": "6 Po at 3.58 Å [octahedron, angles 84 to 96°]", "La": "6 Po at 3.31 Å [octahedron]", "Po": "3 La at 3.31 Å and 3 K at 3.58 Å"}, "lowest_mixture_of_other_formulas": [{"formula": "KLa5Po8", "space_group": "I-4", "share_of_atoms": 0.7, "formation_energy_eV_per_atom": -1.544, "structure_is_by_analogy": true}, {"formula": "K2Po", "space_group": "Pnma", "share_of_atoms": 0.3, "formation_energy_eV_per_atom": -1.07, "structure_is_by_analogy": true}], "energy_above_that_mixture_meV_per_atom": -82}, "structure": {"cell": {"a": 4.772, "c": 24.775}, "sites": [["K", "3a", 0, 0, 0], ["La", "3b", 0, 0, 0.5], ["Po", "6c", 0, 0, 0.241]], "relaxed_in": "r²SCAN+rVV10", "before_relaxation": {"source": "a guess, made by putting other elements into another crystal's structure, with its cell estimated from like compounds, by learned potentials and a fit to DFT's volumes", "space_group": "R-3m", "cell": {"a": 4.759, "c": 24.929}, "sites": [["K", "3a", 0, 0, 0], ["La", "3b", 0, 0, 0.5], ["Po", "6c", 0, 0, 0.2404]]}}, "notes_on_the_results": {"notes": ["The formation energy is relative to bcc K, double hcp La and simple cubic Po.", "The relaxed crystal is itself among the listed phases, one built by analogy with a form of KLaTe₂.", "No moments survive from a start with parallel spins.", "The band gap is indirect, from Γ to the zone-boundary point k = (0, 0.5, 1). The least direct gap lies at the zone-boundary point k = (0, 0.5, 1). Here k is in the reciprocal axes of the conventional cell."]}, "run_times": {"relaxation_and_ground_state": ["The learned potential PET-MAD, first guess at the structure, which DFT may not use (4 atoms): 15 s on 4 vCPUs (AMD EPYC).", "Our DFT code, r²SCAN+rVV10 single point, 2 runs (4 atoms): 7 s (32 k-points) and 29 s (64 k-points, spin-polarised) on 4 vCPUs (Intel Xeon).", "Our DFT code, r²SCAN+rVV10 relaxation, 2 runs (4 atoms): 37 s (256 k-points, 2 steps) and 2.0 min (64 k-points, 15 steps) on 4 vCPUs (Intel Xeon).", "Our DFT code, r²SCAN+rVV10 single point with band energies, 2 runs (4 atoms, 64 k-points): 14 s (bands at 13 k-points) and 17 s (bands at 48 k-points) on 4 vCPUs (Intel Xeon).", "Our DFT code, r²SCAN+rVV10+SOC single point with band energies (4 atoms, 32 k-points, bands at 9 k-points): 26 s on 4 vCPUs (Intel Xeon).", "Our DFT code, r²SCAN+rVV10+SOC single point with band energies (4 atoms, 32 k-points, with a search for the band edges over many further k-points): 26 s on 16 vCPUs (Intel Xeon).", "Together these used 25 vCPU-minutes."]}}